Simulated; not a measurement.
{"formula": "La4Sb3As", "space_group": "Cmmm", "property": "orbital make-up of the electronic states", "method": {"name": "r²SCAN+rVV10, with Löwdin's projections of the states", "program": "our DFT code", "known_error": "In our tests on 61 crystals, our DFT code and VASP agreed within 0.05 eV on a centre and 1 point on a share nine times in ten, but another choice of orbitals often changes a share by 10 to 60% of itself, and typically moves a centre by 0.1 eV, or by 0.3 for an early metal's d and 0.7 for a metal's p."}, "notes": ["Our DFT code projects the states on free atoms' orbitals, made orthogonal by Löwdin's method, and our own script averages over energy, so counts and shares are approximate.", "A shell's centre is the mean energy of the middle 80% of its filled states, over all its element's atoms, and its marks are the means around their 10% and 90% points. Its count includes its share of the bonds, so a formally empty shell has one too.", "Energies are from the Fermi level, and states are counted down to −12 eV, or −17 for La 5d, Sb 5s, Sb 5p, As 4s and As 4p. A shell may have gaps between its marks, so its centre is a mean and needn't be a level. Weight in a distant band can pull a mark far out, and the centre too.", "Densities of states are of both spins, and are converged to about 5%, except beside narrow peaks and in dips. Those at the Fermi level are averaged over about 0.1 eV, so beside a steep edge they take in its tail.", "The rest of the states lies in shells that aren't named, such as most elements' outer s, or in no orbital, as between the atoms. Most metals' empty p shells aren't projected on, so their neighbours' counts and shares take in part of that weight.", "The d shell of La is wide enough to take in part of the neighbours' states, so its weight in the filled states and at the Fermi level can be too high.", "The f shell of La is empty in the free atom, so its count is mixed in from other states, and its weight in the filled states and at the Fermi level depends much on the projection.", "These states are calculated without spin–orbit coupling, which would split Sb 5p."], "caution": "The crystal's structure or ground state is in some doubt; see the notes after the results.", "structure": {"cell": {"a": 9.124, "b": 12.891, "c": 4.552}, "sites": [["La", "4g", 0.2402, 0, 0], ["La", "4j", 0, 0.2449, 0.5], ["Sb", "2c", 0.5, 0, 0.5], ["Sb", "4e", 0.25, 0.25, 0], ["As", "2d", 0, 0, 0.5]], "relaxed_in": "r²SCAN+rVV10", "starting_structure": "a calculated one from the Alexandria database"}, "values": {"filled_shells": {"La 5d": {"electrons_per_atom": 1.9, "centre_eV": null, "lower_mark_eV": null, "upper_mark_eV": -0.9}, "La 4f": {"electrons_per_atom": 0.2, "centre_eV": -1.17, "lower_mark_eV": -3.7, "upper_mark_eV": -0.4}, "Sb 5s": {"electrons_per_atom": 1.5, "centre_eV": -8.4, "lower_mark_eV": -8.8, "upper_mark_eV": -8.1}, "Sb 5p": {"electrons_per_atom": 3.8, "centre_eV": -1.6, "lower_mark_eV": -2.7, "upper_mark_eV": -0.7}, "As 4s": {"electrons_per_atom": 1.6, "centre_eV": -9.77, "lower_mark_eV": -9.9, "upper_mark_eV": -9.5}, "As 4p": {"electrons_per_atom": 3.9, "centre_eV": -1.77, "lower_mark_eV": -2.7, "upper_mark_eV": -1.0}}, "states_at_the_fermi_level_per_eV_per_atom": 0.066, "mean_states_per_eV_per_atom_in_ranges_from_the_fermi_level": {"−1.5 to 0 eV": 0.8, "−0.3 to 0 eV": 0.083, "0 to 0.3 eV": 0.065, "0 to 1.5 eV": 0.3}, "shares_at_the_fermi_level_percent": {"La 5d": 40, "Sb 5p": 37, "La 4f": 12, "As 4p": 9, "the rest": 2}, "states_at_the_fermi_level_per_eV_per_atom_of_its_element": {"La 5d": 0.052, "La 4f": 0.016, "Sb 5s": 0.0, "Sb 5p": 0.066, "As 4s": 0.0, "As 4p": 0.045}}, "ground_state": {"method": "r²SCAN+rVV10", "program": "our DFT code", "energy_above_hull_meV_per_atom": 20, "magnetic_order": "none"}, "notes_on_the_results": {"notes": ["Part of La 5d lies far down, among the s bands, which pull its lower mark down to −7.2 eV, and can pull its centre too, which comes out at −2.07 eV, so neither is given as a value.", "Within 1.5 eV of the Fermi level the density of states, per eV and atom and averaged over about 0.1 eV, is highest (2.24) at the lower end of that range. Within 1.5 eV of the Fermi level it is lowest (0.042) at +0.05 eV.", "The remaining notes are on the crystal's structure and ground state.", "The ground state's bands, in r²SCAN+rVV10, touch or overlap only slightly, and that functional can close a real gap."]}, "run_times": {"this_property": ["Our DFT code, r²SCAN+rVV10 single point with density of states (8 atoms, 200 k-points, 1,215-point k-mesh for the density of states): 39 s on 16 vCPUs (AMD EPYC)."]}}